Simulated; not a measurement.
{"formula": "BaNiZn11", "space_group": "C2/m", "property": "optical response and colour of a metal", "method": {"name": "r²SCAN", "program": "dft", "known_error": "In our tests on 21 metals, its reflectance near 633 nm missed the measured one by 4 percentage points in the median, but by 19 to 28 in copper, TiN and AuAl₂, and in an earlier test by 38 in VN."}, "notes": ["The spectrum is that of independent particles, without local fields or spin–orbit coupling. The free electrons' damping isn't calculated, but taken as 0.1 eV. The transitions between bands are smeared by 0.1 eV, and their lifetimes, which would smooth peaks and dips, are left out.", "A reflectance is a flat surface's at normal incidence, and the colour is that of its mirror reflection in daylight. They and ε are means over polarisations. The film is free-standing and has that mean ε, and the sunlight is AM1.5G. The sphere is far smaller than the wavelength, and a value for a range is a mean over photon energy.", "The lowest plasmon is taken as the first energy at which ε₁ rises through zero with an ε₂ under 2, or under 5 if that zero is sharp. The strongest peak of energy loss can lie far higher. Over 8 eV ε₁ often grazes zero, so the plasmon can be many eV wide, and another zero could have counted. Its energy hasn't been tested against measurement."], "structure": {"cell": {"a": 4.973, "b": 12.878, "c": 6.966, "beta": 109.75}, "sites": [["Ba", "2a", 0, 0, 0], ["Ni", "2d", 0, 0.5, 0.5], ["Zn", "2c", 0, 0, 0.5], ["Zn", "4e", 0.25, 0.25, 0], ["Zn", "8j", 0.1133, 0.3817, 0.2484], ["Zn", "8j", 0.1847, 0.1752, 0.3622]], "relaxed_in": "r²SCAN", "starting_structure": "a calculated one from the Alexandria database"}, "values": {"unscreened_plasma_energy_of_free_electrons_eV": 4.85, "least_unscreened_plasma_energy_over_polarisations_eV": 4.3, "polarisation_of_plasmon_and_onset": "in the direction in which the crystal conducts best", "lowest_plasmon_eV": 11.57, "interband_onset_eV": null, "reflectance_percent": {"450 nm": 70, "550 nm": 69, "633 nm": 68, "650 nm": 67}, "permittivity_at_633_nm": {"ε1": -11, "ε2": 29}, "interband_ε2": {"0.5 eV": 118, "0.75 eV": 64, "1 eV": 48, "1.25 eV": 38, "1.5 eV": 30, "2 eV": 29, "3 eV": 12, "5 eV": 4.4}, "plasmonic_quality_−ε1/ε2_at_633_nm": 0.37, "colour_CIELAB": {"L*": 86, "a*": -1, "b*": -1, "C*": 1}, "sunlight_absorbed_by_an_opaque_piece_percent": 28, "daylight_through_a_10_nm_film_percent": 15, "width_of_hyperbolic_range_eV": 0.0, "absorption_of_a_small_sphere_in_water_um2_per_um3": {"400 to 700 nm": 11, "700 to 1350 nm": 3.4}, "mean_interband_ε2_from_800_to_2500_nm": 53}, "ground_state": {"method": "r²SCAN", "program": "dft", "energy_above_hull_meV_per_atom": 106, "magnetic_order": "none"}, "notes_on_the_results": {"notes": ["The free electrons' plasma energy is 4.85 eV (5.6 at 12° from a, 4.5 at 31° from c and 4.3 along b). The plasmon is given for light polarised in the direction in which the crystal conducts best. With the transitions between bands, the lowest plasmon lies at 11.57 eV, where that polarisation's ε₁ rises through zero and ε₂, with the free electrons' part, is 0.88.", "For light polarised in the direction in which the crystal conducts best, the ε₂ of the transitions between bands is already over 1 at 0.3 eV, the lowest energy that is looked at, so no onset is given. A clear window, in which it stays under 1 just above the plasmon, is looked for only where the plasmon lies under 5 eV.", "At 633 nm, depending on the polarisation, the reflectance runs from 66 to 70%, a contrast of 3 points by the unrounded values.", "The absorption of a small sphere of it in water has no strong, clear peak between 0.5 and 5 eV, but rises to 107 μm² per μm³ by 5 eV. The sphere's plasmon needs ε₁ near −3.5 and a small ε₂."]}, "run_times": {"this_property": ["r²SCAN single point with independent-particle optics (13 atoms, 324 k-points, 155 bands, k·p interpolation between the k-points): 68 s on 16 vCPUs (AMD EPYC)."]}}